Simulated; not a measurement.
{"formula": "Ca3(BO3)2", "space_group": "R-3c", "property": "point defect", "of": {"defect": "interstitial Ca"}, "method": {"name": "r²SCAN supercell at one k-point, searched from several starting structures in PBEsol, relaxed in VASP, given its energies by single points in our DFT code, corrected for its size, and set against HSE06's band edges", "program": "VASP 6.6.1 for the supercells' structures, with our DFT code for their energies, our DFT code for the band edges and the permittivity, and pydefect 0.10.1 for the correction", "known_error": "This sort of defect wasn't checked systematically, but donors' levels deeper than 0.1 eV were 0.4 eV from measured ones on average, and anion vacancies' 0.6 eV; formation energies were 0.5 eV off for Schottky and Frenkel pairs, nearly all in halides, and a like calculation of neutral oxygen vacancies was 0.8 eV off. All those tests but the oxygen vacancies' had VASP's energies for the supercells, and not our DFT code's. The cells weren't relaxed again in our DFT code, which would usually change the energies only slightly. A capture's relaxation and emission peak are more sensitive to that."}, "notes": ["Charges from +2 to −4 were calculated, in a supercell of 88 atoms whose images lie 10.7 Å apart. There, at one mean-value k-point, away from Γ, VASP relaxed 15 defect structures with PBEsol, and then, with r²SCAN, the best at each charge that the defect held. A relaxation stops, often at its first step in the second functional, once it is predicted to gain under 4 meV more in the first or 8 meV in the second, and that gain is counted. One that runs out of steps may have up to 50 meV left. The size correction (after Kumagai and Oba) uses a static permittivity of 9.1 to 12.4 by axis.", "Only its likeliest places were calculated, so a lower one may have been missed. Only the nearest neighbours are listed, so longer bonds may be left out. HSE06 often makes so wide a gap too narrow, by a few tenths of an eV or, in the widest, by over 2 eV, so levels may lie further from one edge or both than is given, and one just inside the true gap may be missed. The edges' error also passes into the formation energies of charged states, and of those with a shallow or localised carrier.", "The remaining notes are on the crystal's structure and ground state.", "The gap in r²SCAN is typically 20 to 30% too narrow, by our tests."], "caution": "Some of these results are doubtful; see the notes after them.", "structure": {"cell": {"a": 8.624, "c": 11.773}, "sites": [["Ca", "18e", 0.3586, 0, 0.25], ["B", "12c", 0, 0, 0.1174], ["O", "36f", 0.0129, 0.1663, 0.385]], "relaxed_in": "r²SCAN", "starting_structure": "a measured one from the Crystallography Open Database"}, "values": {"host_band_gap_eV": 6.75, "stable_charges": [2, 0], "further_charges_may_be_stable": true, "transition_levels": [{"charges": "+2/0", "above_valence_band_eV": 5.07, "below_conduction_band_eV": 1.68}], "formation_energy_with_fermi_level_at_valence_band_top_eV": {"+2": -3.86, "+1": 1.38, "0": 6.28}, "formation_energy_with_fermi_level_in_mid_gap_eV": 2.89, "growth_for_these_energies": {"favours_the_defect": "most", "chemical_potentials_from_elements_at_0_K_eV": {"Ca": -1.54}, "in_equilibrium_with": ["solid CaO from the Materials Project", "solid CaB₆ from the Materials Project"]}, "opposite_growth": {"chemical_potentials_from_elements_at_0_K_eV": {"Ca": -5.91}, "in_equilibrium_with": ["O₂ gas at 1000 K and 1 bar", "solid Ca₂B₂O₅ from the Materials Project"], "adds_to_formation_energy_eV": 4.37}, "capture_of_a_carrier": {"charge_before": 0, "captures": "hole", "zero_phonon_line_eV": 4.9, "relaxation_energy_eV": 2.32, "mean_phonon_energy_meV": 88, "huang_rhys_factor": 26.4, "classical_barrier_to_nonradiative_capture_eV": 0.72, "emission_peak_if_radiative_eV": 2.58, "emission_width_at_300_K_eV": 1.1}}, "ground_state": {"method": "r²SCAN", "program": "our DFT code", "energy_above_hull_meV_per_atom": 0, "magnetic_order": "none"}, "notes_on_the_results": {"notes": ["Aligned by the mean electrostatic potential, HSE06's valence-band top lies 0.81 eV below r²SCAN's, and its conduction-band bottom 0.28 eV above r²SCAN's, whose gap is 5.66 eV with the supercell's settings. Unless it is said below, a deep level stays put while those edges move, so its depth changes by that edge's shift.", "The formation energies and levels are from single points in our DFT code with r²SCAN, at the same k-point, on the structures that VASP relaxed: the perfect cell's and the defect's at charges of +2, +1, 0, −1, −2, −3 and −4. The elements' energies are our DFT code's too, as the chemical potentials are. The structures, the spins, the orbitals that decide which states count and the relaxation that follows a capture are VASP's. So are r²SCAN's own gap and band edges above, and the energy by which the perfect crystal traps a carrier, which therefore compares only roughly with the energies here.", "The level (+2/0) takes more than one electron at once (negative U), and there the charge +1 lies 0.17 eV higher.", "At a charge of +2, it has 6 O at 2.20 to 2.30 Å and 2 B at 2.54 Å. At a charge of 0, it has 6 O at 2.23 to 2.33 Å, 2 B at 2.30 Å and 2 Ca at 2.64 Å. At a charge of −2, it has 6 O at 2.21 to 2.34 Å, 2 B at 2.30 Å and 2 Ca at 2.67 Å. At a charge of −4, it has 6 O at 2.22 to 2.34 Å, 2 B at 2.31 Å and 2 Ca at 2.68 Å.", "From its element at 0 K, whatever else that would form, it costs 1.54 eV less.", "At a charge of 0 the defect can capture a hole from the valence-band top, which frees 4.90 eV. The atoms then move, by 3.0 amu^½ Å in mass-weighted distance, and give 2.32 eV to phonons, so the emission peaks at 2.58 eV. Of that relaxation, 0.41 eV is the correction for the cell's size, mostly for the ions' polarisation beyond it. The motion and its forces are only those within the cell. By the forces that set off that motion, the phonons' mean energy is 88 meV, and so the Huang–Rhys factor is 26. That makes the band 1.06 eV wide at half its height in the cold, and 1.10 eV at 300 K. The two states' parabolas cross 0.72 eV up, which is the classical barrier to capture without light. Any error in HSE06's gap passes into these energies. This capture is at the level (+1/0), 4.90 eV above the valence-band top and 1.85 eV below the conduction-band bottom. That isn't among the levels above, since the state at a charge of +1 misses being stable by 0.17 eV where it comes nearest. In that state, with one unpaired electron and 55% of the atoms' spin on one Ca and two B, it has 6 O at 2.24 to 2.34 Å, 2 B at 2.40 Å and 2 Ca at 2.69 Å. Stiff modes rule the phonons' mean energy, so the Huang–Rhys factor is a lower bound. The hole is taken from its band's edge, though by this method it first traps itself in this crystal, by 0.70 eV, which would lower the zero-phonon line by as much. In our tests in GaN, this method's emission peaks were 0.15 to 0.9 eV too low.", "At a charge of −2 or −4 the defect has more electrons than its kind usually holds. The extra electrons may be trapped on the host's atoms beside it, and no run shows whether they would be lower if trapped far away.", "At a charge of −2, but for the move of the conduction-band bottom to HSE06's, electrons are bound hardly more deeply than in the perfect crystal, if at all, and may lie on the host. So that charge isn't counted. At a charge of −4, but for the move of the conduction-band bottom to HSE06's, electrons are bound hardly more deeply than in the perfect crystal, if at all, and may lie on the host. So that charge isn't counted. Whether a charge more negative than 0 is stable isn't known, since that turns on an energy that this method can't give.", "O₂ is taken as no richer than at 1000 K and 1 bar, and all else is at 0 K. With the Fermi level less than 1.93 eV above the valence-band top its energy is below zero, so it would form until it had pushed the Fermi level back.", "At one or more charges, the potentials at the distant atoms, on which the correction for the supercell's size is aligned, disagree among themselves. So that correction is unusually uncertain there, and the values that it's likeliest to spoil aren't given.", "The remaining notes are on the crystal's structure and ground state.", "Learned potentials relaxed some other structures of this formula and put them higher, and DFT didn't calculate them, so one may still be lower."]}, "run_times": {"this_property": ["Our DFT code, r²SCAN single point, 9 runs: from 4 s (22 atoms, 50 k-points) to 56 s (89 atoms, 1 k-point, spin-polarised, charged cell) on 4 vCPUs, summing to 5.4 min.", "Our DFT code, HSE06 single point with band energies (22 atoms, 3×3×3 k-mesh, bands at 1 k-point): 49 s on 16 vCPUs (AMD EPYC).", "Our DFT code, r²SCAN single point with band energies (22 atoms, 108 k-points, bands at 4 k-points): 10 s on 4 vCPUs (AMD EPYC).", "Our DFT code, r²SCAN DFPT Γ-point phonons, permittivity and Born charges with their ground state (22 atoms, 50 k-points, further k-points of its own for the field's response): 35 s on 16 vCPUs (AMD EPYC).", "pydefect, finite-size charge corrections, 21 runs: 2 to 3 s each on 4 vCPUs, summing to 50 s.", "Its runs, timed or not, include those on the perfect crystal, and any on an element, but not those behind its hull of competing phases."]}}